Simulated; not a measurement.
{"formula": "ScZrRuGa", "space_group": "P4mm", "property": "optical response and colour of a metal", "method": {"name": "r²SCAN", "program": "dft", "known_error": "In our tests on 21 metals, its reflectance near 633 nm missed the measured one by 4 percentage points in the median, but by 19 to 28 in copper, TiN and AuAl₂, and in an earlier test by 38 in VN."}, "notes": ["The spectrum is that of independent particles, without local fields or spin–orbit coupling. The free electrons' damping isn't calculated, but taken as 0.1 eV. The transitions between bands are smeared by 0.1 eV, and their lifetimes, which would smooth peaks and dips, are left out.", "A reflectance is a flat surface's at normal incidence, and the colour is that of its mirror reflection in daylight. They and ε are means over polarisations. The film is free-standing and has that mean ε, and the sunlight is AM1.5G. The sphere is far smaller than the wavelength, and a value for a range is a mean over photon energy.", "The lowest plasmon is taken as the first energy at which ε₁ rises through zero with an ε₂ under 2, or under 5 if that zero is sharp. The strongest peak of energy loss can lie far higher. Over 8 eV ε₁ often grazes zero, so the plasmon can be many eV wide, and another zero could have counted. Its energy hasn't been tested against measurement."], "values": {"unscreened_plasma_energy_of_free_electrons_eV": 2.55, "least_unscreened_plasma_energy_over_polarisations_eV": 2.13, "polarisation_of_plasmon_and_onset": "along c", "lowest_plasmon_eV": 14.09, "interband_onset_eV": null, "reflectance_percent": {"450 nm": 54, "550 nm": 56, "633 nm": 58, "650 nm": 59}, "permittivity_at_633_nm": {"ε1": 3.7, "ε2": 30}, "interband_ε2": {"0.5 eV": 13, "0.75 eV": 29, "1 eV": 34, "1.25 eV": 35, "1.5 eV": 34, "2 eV": 29, "3 eV": 17, "5 eV": 13}, "colour_CIELAB": {"L*": 80, "a*": 0, "b*": 2, "C*": 2}, "sunlight_absorbed_by_an_opaque_piece_percent": 43, "daylight_through_a_10_nm_film_percent": 16, "width_of_hyperbolic_range_eV": 0.0, "absorption_of_a_small_sphere_in_water_um2_per_um3": {"400 to 700 nm": 11, "700 to 1350 nm": 2.8}, "mean_interband_ε2_from_800_to_2500_nm": 30}, "structure": {"cell": {"a": 3.274, "c": 6.637}, "sites": [["Sc", "1a", 0, 0, 0], ["Zr", "1a", 0, 0, 0.4742], ["Ru", "1b", 0.5, 0.5, 0.2364], ["Ga", "1b", 0.5, 0.5, 0.7425]], "relaxed_in": "r²SCAN", "starting_structure": "a calculated one from the Alexandria database"}, "ground_state": {"method": "r²SCAN", "program": "dft", "energy_above_hull_meV_per_atom": 49, "magnetic_order": "none"}, "notes_on_the_results": {"notes": ["The free electrons' plasma energy is 2.55 eV (2.1 across c and 3.2 along c). The plasmon is given for light polarised along c, where the crystal conducts best. That polarisation's ε₁ first rises through zero at 0.49 eV, but with an ε₂ of 16 that is too damped to count as a plasmon. The lowest zero that is sharp, or has little loss, is the plasmon at 14.09 eV.", "Up to 8 eV, the mean ε₂ of the transitions between bands has a local peak of 38 at 1.7 eV. For light polarised along c, the ε₂ of the transitions between bands is already over 1 at 0.3 eV, the lowest energy that is looked at, so no onset is given. A clear window, in which it stays under 1 just above the plasmon, is looked for only where the plasmon lies under 5 eV.", "At 633 nm, depending on the polarisation, it reflects 59% across c and 56% along c, a contrast of 4 points by the unrounded values.", "The absorption of a small sphere of it in water has no strong, clear peak between 0.5 and 5 eV, but rises to 40 μm² per μm³ by 5 eV. The sphere's plasmon needs ε₁ near −3.5 and a small ε₂.", "From 2.60 eV to 3.12 eV, ε₁ is negative for one polarisation and positive for another, and that is the widest of several such stretches. But to count as hyperbolic it has to be larger in size than ε₂ in both, and no such range is 0.05 eV wide. Within that stretch it comes nearest at 2.92 eV, where ε is −2.2 + 19i across c and 3.5 + 18i along c."]}, "run_times": {"this_property": ["r²SCAN single point with independent-particle optics (4 atoms, 800 k-points, 400-point k-mesh for the optics, 64 bands, k·p interpolation between the k-points): 37 s on 4 vCPUs (AMD EPYC)."]}}